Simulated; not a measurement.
{"formula": "Tl2PbHgCl6", "space_group": "R3", "property": "refractive index and optical absorption", "method": {"name": "r²SCAN+rVV10 by independent particles, moved to HSE06's gap, without excitons, local fields, phonons or spin–orbit coupling", "program": "dft", "known_error": "In our tests on 54 crystals with direct gaps over 1.2 eV, it missed the refractive index measured below the gap by 3% on average, while Abbe numbers were about a quarter too high, and absorption near the edge was often only half the measured."}, "notes": ["The onsets share the error of HSE06's gap. In our tests on 150 semiconductors to which it gave 1 to 4 eV, HSE06 missed the measured gap by 0.3 eV on average, and was up to about 1 eV too narrow in ionic ones.", "In our tests on five halides of Tl or Pb, HSE06's gap with the coupling was 0.4 to 1.0 eV narrower than the measured one.", "Coordinates of k are in the reciprocal axes of the conventional cell.", "The remaining notes are on the crystal's structure and ground state.", "Without spin–orbit coupling, the gap in r²SCAN+rVV10 of a halide of Tl or Pb is typically about 10% too narrow.", "With spin–orbit coupling a gap in r²SCAN+rVV10 is usually too narrow, so it needn't be nearer the real one than the gap without."], "caution": "Some of these results are doubtful; see the notes after them.", "values": {"refractive_index_at_long_wavelengths": 2.06, "electronic_permittivity": 4.26, "refractive_index_at_589_nm": 2.16, "refractive_index_at_589_nm_by_polarisation": {"across c": 2.18, "along c": 2.12}, "birefringence_at_long_wavelengths": 0.057, "birefringence_at_589_nm": 0.067, "abbe_number": 13, "onset_of_direct_absorption_at_1_per_μm_eV": 3.39, "onset_above_band_gap_eV": 0.63, "onset_of_direct_absorption_at_10_per_μm_eV": 3.39, "direct_absorption_at_589_nm_per_μm": 0, "efficiency_of_an_ideal_solar_cell_0.5_μm_thick_by_direct_absorption_percent": 1.4}, "structure": {"cell": {"a": 7.638, "c": 17.85}, "sites": [["Tl", "3a", 0, 0, 0], ["Tl", "3a", 0, 0, 0.4963], ["Pb", "3a", 0, 0, 0.7324], ["Hg", "3a", 0, 0, 0.2326], ["Cl", "9b", 0.0798, 0.332, 0.3045], ["Cl", "9b", 0.0906, 0.7283, 0.8067]], "relaxed_in": "r²SCAN+rVV10", "starting_structure": "a calculated one from the Alexandria database"}, "ground_state": {"method": "r²SCAN+rVV10", "program": "dft", "energy_above_hull_meV_per_atom": 60, "magnetic_order": "none"}, "notes_on_the_results": {"notes": ["Every transition is moved up by 0.64 eV, which makes the least direct gap 3.39 eV, as in HSE06. The band gap in HSE06 is 2.76 eV, and without phonons nothing is absorbed between the two.", "The transition across r²SCAN+rVV10's least direct gap, at a point near k = (0.62, −0.25, 0.47), is allowed: its Kane energy 2|p|²/m is 1.43 eV, as a mean over polarisations (1.9 across c and 0.54 along c).", "Up to 10 eV, the mean ε₂, smoothed by 0.1 eV, has peaks of 3.1 at 3.5 eV and 7.9 at 6.6 eV.", "Sunlight (AM1.5G) offers 3.5 mA/cm² above the band gap of 2.76 eV, of which a film 500 nm thick on a mirror, with no reflection at its front, absorbs 0.6 by direct transitions. With only the radiative loss of a perfect absorber with that gap, a film's efficiency would be 1.4%. With so indirect a gap a real film also absorbs with a phonon's help, as silicon does, and could be far more efficient.", "Spin–orbit coupling, which is left out, narrows the least direct gap by 0.16 eV, and may move the onsets by as much."]}, "run_times": {"this_property": ["HSE06 single point with band energies, 2 runs (10 atoms, 3×3×3 k-mesh): 20 s (bands at 1 k-point) and 40 s (bands at 4 k-points) on 16 vCPUs (Intel Xeon).", "r²SCAN+rVV10 single point with independent-particle optics (10 atoms, 4×4×4 k-mesh, 104 bands, k·p interpolation between the k-points): 40 s on 4 vCPUs (Intel Xeon).", "r²SCAN+rVV10 single point with independent-particle optics (10 atoms, 4×4×4 k-mesh, 1 k-point for the optics, 23 empty bands): 33 s on 4 vCPUs (Intel Xeon).", "Together these used 21 vCPU-minutes."]}}